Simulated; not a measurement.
{"formula": "Mg5Pd2Sn2", "space_group": "Cmce", "property": "relaxed structure and formation energy", "method": {"name": "r²SCAN", "program": "dft", "known_error": "On alloys and other crystals with few anions or none in our tests, it missed measured formation enthalpies by 0.05 eV per atom and volumes by 1.5% on average. Its competing phases and elements may have used any of our builds. Put on one zero, their energies agreed within 0.13 meV per atom in nine of ten, but about one magnetic run in fifty ended in another state."}, "notes": ["The values with spin–orbit coupling rest on a further run, with no atom moved. All the others leave it out.", "The hull is built from a list of measured and predicted phases of these elements, in the same method. Most of those were relaxed by a learned potential and then loosely by DFT, which in a few left the potential's cell as it was.", "In our tests the cohesive energies of 22 transition metals missed by 0.4 eV per atom on average, and a compound carries its elements' errors in proportion.", "The states at the Fermi level are averaged over about 0.1 eV.", "A label such as Mg1 counts that element's sites, in the structure's order.", "The formation energy is relative to hcp Mg, fcc Pd (ferromagnetic in r²SCAN, unlike the real metal; the moments lower that metal by about 10 meV per Pd atom) and grey Sn.", "Our list of phases has no other structure of this formula, so none was compared.", "r²SCAN puts grey tin, the reference for Sn, about 0.1 eV per atom too far below white tin, the metal (against the real difference in Mehl et al., arXiv:2010.07168). So a metal's formation energy can be about 0.1 eV too high for each Sn atom, as our fit to measured intermetallics also finds, with a wide scatter. That changes its energy above the hull only where elemental Sn is a competing phase."], "values": {"formation_energy_eV_per_atom": -0.336, "energy_above_hull_meV_per_atom": 126, "cohesive_energy_eV_per_atom": 2.92, "band_gap_eV": 0.0, "states_at_fermi_level_per_eV_per_atom": 0.41, "unenhanced_sommerfeld_coefficient_mJ_per_K2_per_mol_of_atoms": 0.96, "density_g_per_cm3": 5.06, "volume_Å3_per_atom": 20.85, "magnetic_order": "none", "formation_energy_with_spin_orbit_eV_per_atom": -0.334, "band_gap_with_spin_orbit_eV": 0.0, "states_at_fermi_level_with_spin_orbit_per_eV_per_atom": 0.41, "dimensions_of_bonding": 3, "is_polar": false, "nearest_neighbours_Å": {"Mg–Pd": 2.53, "Mg–Sn": 3.05}, "neighbours": {"Mg1": "4 Pd (2 at 2.53 and 2 at 2.54 Å) and 8 Mg (4 at 3.15 and 4 at 3.19 Å) [distorted cuboctahedron]", "Mg2": "3 Pd (1 at 2.70, 1 at 2.82 and 1 at 2.91 Å), 3 Sn (1 at 3.05, 1 at 3.17 and 1 at 3.21 Å) and 7 Mg at 3.12 to 3.50 Å", "Pd": "8 Mg at 2.53 to 2.91 Å and 1 Pd at 2.59 Å", "Sn": "6 Mg (2 at 3.05, 2 at 3.17 and 2 at 3.21 Å) and 4 Sn (2 at 3.27 and 2 at 3.39 Å)"}, "lowest_mixture_of_other_formulas": [{"formula": "Mg2Sn", "space_group": "Fm-3m", "share_of_atoms": 0.533, "formation_energy_eV_per_atom": -0.26, "structure_is_from": "the Materials Project"}, {"formula": "MgPd", "space_group": "Pm-3m", "share_of_atoms": 0.311, "formation_energy_eV_per_atom": -0.717, "structure_is_from": "the Materials Project"}, {"formula": "Mg2Pd3Sn2", "space_group": "R3m", "share_of_atoms": 0.156, "formation_energy_eV_per_atom": -0.64, "structure_is_from": "OQMD"}], "energy_above_that_mixture_meV_per_atom": 126}, "structure": {"cell": {"a": 17.473, "b": 6.436, "c": 6.676}, "sites": [["Mg", "4a", 0, 0, 0], ["Mg", "16g", 0.1162, 0.1683, 0.3319], ["Pd", "8f", 0, 0.1356, 0.6429], ["Sn", "8d", 0.2336, 0, 0]], "relaxed_in": "r²SCAN", "before_relaxation": {"source": "a calculated one from the Alexandria database", "space_group": "Cmce", "cell": {"a": 16.273, "b": 6.803, "c": 6.956}, "sites": [["Mg", "4a", 0, 0, 0], ["Mg", "16g", 0.1157, 0.1643, 0.3351], ["Pd", "8f", 0, 0.1372, 0.6405], ["Sn", "8d", 0.2283, 0, 0]]}}, "notes_on_the_results": {"notes": ["DFT reaches this structure both by itself and after a learned potential has taken the relaxation's first steps. No distortion of lower symmetry was looked for, except any that an order of spins or orbitals brings, so the crystal may be unstable against one.", "No moments survive from a start with parallel spins."]}, "run_times": {"relaxation_and_ground_state": ["The learned potential PET-MAD, first guess at the structure, which DFT may not use (18 atoms): 11 s on 4 vCPUs (Intel Xeon).", "r²SCAN single point, 3 runs (18 atoms): from 23 s (120 k-points, light settings) to 33 s (36 k-points, spin-polarised) on 4 vCPUs (Intel Xeon), summing to 87 s.", "r²SCAN single point, 2 runs (18 atoms): 19 s (120 k-points, spin-polarised, light settings) and 25 s (270 k-points) on 16 vCPUs (Intel Xeon).", "r²SCAN relaxation, 3 runs (18 atoms): from 7 s (36 k-points, 7 steps) to 56 s (270 k-points, 7 steps) on 16 vCPUs, summing to 77 s.", "r²SCAN single point with band energies (18 atoms, 120 k-points, bands at 128 k-points): 32 s on 16 vCPUs (Intel Xeon).", "r²SCAN single point with density of states (18 atoms, 75 k-points, 600-point k-mesh for the density of states): 36 s on 16 vCPUs (Intel Xeon).", "r²SCAN+SOC single point with density of states (18 atoms, 75 k-points, 600-point k-mesh for the density of states): 1.7 min on 16 vCPUs (Intel Xeon).", "Together these used 84 vCPU-minutes."]}}